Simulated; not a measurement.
{"formula": "Mn2F7", "space_group": "C2/m", "property": "relaxed structure and formation energy", "method": {"name": "r²SCAN+U (U = 1.7 eV on Mn)", "program": "dft", "known_error": "On oxides and halides with a U in our tests, it missed measured formation enthalpies by 0.03 eV per atom and volumes by 1% on average. Its competing phases and elements may have used any of our builds. Put on one zero, their energies agreed within 0.13 meV per atom in nine of ten, but about one magnetic run in fifty ended in another state."}, "notes": ["A learned potential took the relaxation's first steps, and DFT finished it. No distortion of lower symmetry was looked for, except any that an order of spins or orbitals brings, so the crystal may be unstable against one.", "The hull is built from a list of measured and predicted phases of these elements, in the same method. Most of those were relaxed by a learned potential and then loosely by DFT, which in a few left the potential's cell as it was.", "The energies of the metals with a U, and of O₂, F₂ and Cl₂, each have a shift that is fitted to measured formation enthalpies.", "In our tests on fluorides of Cr and Co, the method favoured the metal's higher valence by about 0.2 eV per metal atom, which bears on the energy above the hull.", "A label such as Mn1 counts that element's sites, in the structure's order.", "The formation energy is relative to Mn's fitted energy and F₂'s fitted energy.", "In our tests on five chlorides and bromides, the gap in r²SCAN with a U was up to 1.5 eV too narrow. We have tested no fluoride, whose gap may be several eV too narrow.", "r²SCAN+U can choose the wrong magnetic order, or give one to a crystal that really has none.", "With a U, an order of the d orbitals can distort a crystal far more than it really does."], "caution": "Some of these results are doubtful; see the notes after them.", "structure": {"cell": {"a": 9.469, "b": 10.442, "c": 6.3, "beta": 129.83}, "sites": [["Mn", "2a", 0, 0, 0], ["Mn", "2d", 0, 0.5, 0.5], ["Mn", "4e", 0.25, 0.25, 0], ["F", "4i", 0.2648, 0, 0.3697], ["F", "8j", 0.0676, 0.1243, 0.8645], ["F", "8j", 0.0705, 0.371, 0.786], ["F", "8j", 0.2496, 0.2177, 0.7275]], "relaxed_in": "r²SCAN+U (U = 1.7 eV on Mn)", "before_relaxation": {"source": "a guess, made by putting other elements into another crystal's structure, and relaxing or resizing it with learned potentials", "space_group": "Imma", "cell": {"a": 7.21, "b": 10.42, "c": 6.412}, "sites": [["Mn", "4a", 0, 0, 0], ["Mn", "4c", 0.25, 0.25, 0.25], ["F", "4e", 0, 0.25, 0.3414], ["F", "8h", 0, 0.0421, 0.735], ["F", "16j", 0.1897, 0.1266, 0.0538]]}}, "values": {"formation_energy_eV_per_atom": -2.555, "energy_above_hull_meV_per_atom": 30, "band_gap_eV": 0.57, "gap_is_direct": true, "least_direct_gap_eV": 0.57, "density_g_per_cm3": 3.37, "volume_Å3_per_atom": 13.29, "magnetic_order": "ferromagnetic", "kind_of_order_is_decided_in_this_method": true, "net_moment_μB_per_formula_unit": 7.0, "dimensions_of_bonding": 3, "is_polar": false, "nearest_neighbours_Å": {"Mn–F": 1.75}, "neighbours": {"Mn1 and Mn2": "6 F at 1.81 to 2.06 Å [MnF₆ octahedron, angles 85 to 95°]", "Mn3": "6 F (2 at 1.75, 2 at 1.84 and 2 at 1.88 Å) [MnF₆ octahedron]", "F1": "2 Mn at 1.81 and 2.06 Å (140° apart)", "F2 and F3": "2 Mn at 1.84 to 1.99 Å (138 to 139° apart)", "F4": "1 Mn at 1.75 Å"}, "shortest_distances_of_other_pairs_Å": {"Mn–Mn": 3.52}, "lowest_mixture_of_other_formulas": [{"formula": "MnF4", "space_group": "I4_1/a", "share_of_atoms": 0.556, "formation_energy_eV_per_atom": -2.434, "structure_is_from": "the Materials Project"}, {"formula": "MnF3", "space_group": "C2/c", "share_of_atoms": 0.444, "formation_energy_eV_per_atom": -2.774, "structure_is_from": "the Materials Project"}], "energy_above_that_mixture_meV_per_atom": 30}, "notes_on_the_results": {"notes": ["The crystal's relaxation began in space group Imma with 18 atoms in the primitive cell, and didn't keep that symmetry.", "Through their 6 F, Mn1 and Mn2 each share corners with 6 Mn (Mn–F–Mn 138 to 140°). Through its 6 F, Mn3 shares corners with 4 Mn (Mn–F–Mn 138 to 139°).", "Another structure of this formula, one from the Materials Project in space group P2_1, lies 9 meV per atom below the crystal. That structure has a formation energy of −2.565 eV per atom and 13.1 Å³ per atom, and is listed with 36 atoms in its primitive cell. On its own mesh of k-points, that structure's gap is 0.7 eV in r²SCAN+U (a full calculation may find another magnetic order, and a gap that differs by about 1 eV).", "Occupations of the d shells' natural orbitals, out of 1 for each spin, with U = 1.7 eV on Mn: Mn3, majority 0.99 × 3, 0.44, 0.37 and minority 0.32, 0.23, 0.17 × 2, 0.10; Mn2, majority 0.99 × 3, 0.95, 0.37 and minority 0.20, 0.13, 0.08, 0.07, 0.05; Mn1, majority 0.99 × 3, 0.97, 0.35 and minority 0.20, 0.13, 0.08, 0.06 × 2.", "The electrons with a U may settle in several states, and this is the lowest that a search found in this cell. The orbitals with a U have less symmetry than the starting structure, and the atoms were free to follow.", "The band gap is direct, at the zone-boundary point k = (0, 0, 0.5). Both edges of the gap belong to the majority spin. Here k is in the reciprocal axes of the conventional cell."]}, "run_times": {"relaxation_and_ground_state": ["The learned potential PET-OMat, first guess at the structure, which DFT may not use (18 atoms): 9 s on 4 vCPUs (AMD EPYC).", "r²SCAN+U single point, 16 runs (18 atoms, spin-polarised): from 17 s to 48 s (both of those: 48 k-points) on 4 vCPUs (Intel Xeon), summing to 7.9 min.", "r²SCAN+U single point, 46 runs (spin-polarised): from 8 s (18 atoms, 5×5×5 k-mesh, light settings) to 98 s (36 atoms, 108 k-points) on 16 vCPUs, summing to 19 min.", "r²SCAN+U search for the lowest filling of the orbitals, 3 runs (18 atoms, spin-polarised, light settings): from 27 s (12 k-points) to 2.9 min (16 k-points) on 4 vCPUs (Intel Xeon), summing to 4.9 min.", "r²SCAN+U relaxation, 16 runs (spin-polarised): from 19 s (18 atoms, 72 k-points, 7 steps) to 2.9 min (36 atoms, 50 k-points, 14 steps) on 16 vCPUs, summing to 15 min.", "r²SCAN+U single point with band energies, 2 runs (18 atoms, 180 k-points, spin-polarised): 23 s (bands at 30 k-points) and 2.0 min (bands at 316 k-points) on 16 vCPUs (Intel Xeon).", "Together these used 11 vCPU-hours."]}}